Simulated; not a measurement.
{"property": "XPS core-level shifts at a defect", "host": "wurtzite GaN", "formula": "GaN", "space_group": "P6_3mc", "defect": "Al on a site of Ga next to Al on a site of Ga", "symbol": "Al_Ga–Al_Ga(0)", "charge": 0, "series": ["Core-level shifts of Al in wurtzite GaN", "Core-level shifts of the host's atoms around a guest on a site of Ga next to Al on a site of Ga in wurtzite GaN"], "method": "Every value is calculated by DFT, and not measured, in the plane-wave PAW program VASP 6.6.1. The cell has 156 sites, on a lattice from r²SCAN in our DFT code, with one mean-value k-point, a cutoff of 410 eV, a finer grid for the density than usual and the PAW files Al_GW, Ga_d_GW and N. The start is the lowest state of this charge in an earlier search of many sites, shapes and spins, in r²SCAN and HSE06. Its relaxation is in the meta-GGA r²SCAN, as a closed shell. That state's bonds, charges and core levels are used to choose at most three atoms, within 5.5 Å of the defect. On that structure, r²SCAN, the screened hybrid HSE06 and the GGA PBEsol give each one's binding energy as the difference of two total energies (ΔSCF), without and with a whole core hole. Its electron leaves the cell, the valence electrons relax, and the atoms and the other core electrons are held. The hole has no spin, and there is no spin–orbit coupling. Such an energy holds a constant of the PAW file, so only its shift is given, from a reference in the same supercell. Our own code aligns each cell with the perfect one by its far atoms' core levels, and takes out the potential of a charged defect's images, as Kumagai and Oba's point charges (Phys. Rev. B 89, 195205) in the crystal's calculated static permittivity. Bader charges are from critic2, with the smooth valence density summed in the whole density's basins, so they can differ from all-electron ones. The warm-ups start from neutral atoms' density, which in a charged cell draws a harmless warning from VASP's mixer (BRMIX).", "definitions": "A positive shift is to a higher binding energy. It's that between two peaks of one sample, with one Fermi level, in the limit of few defects. A defect that moves the Fermi level also moves all the peaks together, which isn't counted. A charged defect's own potential is counted, with no screening by free carriers or by a nearby defect of the other sign. The initial-state part is from the Kohn–Sham core level in the ground state, and the screening part is the rest, which is negative where the electrons screen the hole better than at the reference. The final state is the one that an SCF with a closed shell reached, and there are no satellites, widths or intensities. Few atoms lie beside a dilute defect, so a shift doesn't show that its peak could be seen. A small v is a vacancy.", "lab_check": "This method missed its lab check, whose mark was a mean miss of 25%. On 36 shifts of a host's atom with one or two known bonds changed, r²SCAN's mean miss was 0.63 eV, or 56% of the measured shifts' mean size (59% in HSE06 and 52% in PBEsol). Of the 34 that were measured at 0.3 eV or more, it gave 33 the right sign and 1 almost no shift, but it gave the smaller shift of Si–H in silicon the wrong sign. All are lines of O, C, Si, Ge or As, so no metal's line was checked, and none was measured at a lone defect in a bulk crystal. They are of the same bond at a surface, at an interface or in a film, where its strain, screening and charge differ. Our shift was too large in 13 of the 14 where our defect was charged (mostly O–H), and too small in 15 of the 22 where it was neutral. On 6 shifts between two forms of a guest, mostly in heavily doped or implanted samples, r²SCAN's mean miss was 2.55 eV (89%), with every sign right. Most of that miss is from two shifts in SiO₂ between forms of opposite charge, which it made about 2.5 times too large.", "known_error": "In our tests in r²SCAN, a cell about twice as large moved 35 shifts at 16 charged defects by a mean 0.02 eV (1.5% of their mean size) and at most 0.08, and 12 shifts at 6 neutral ones by a mean 0.04 eV (6%) and at most 0.15, at a deep defect in silicon. A cutoff of 600 eV with harder PAW files for the light elements moved 20 shifts by a mean 0.01 eV (0.7%). Like atoms' core levels in the perfect cells differ by up to 0.04 eV, and mostly by under 0.01, so a shift of under 0.1 eV means little. Searching 61 defects again, with three times the random moves, found a lower state at 7 of their 183 stable charges (4%).", "notes": ["In our tests on a few gas molecules, the frozen core of this PAW file for Al put two Al 2p shifts a mean 0.15 eV (12%) off all-electron ΔSCF's in PySCF."], "lines": [{"line": "Al 2p", "atom": "Al1", "which": "the defect's own Al", "neighbours_in_r²SCAN": "4 N at 1.89 to 1.90 Å", "Bader_charge_in_r²SCAN_e": 2.41, "against": "the line of Al_Ga(0) in the same crystal", "shift_eV": {"r²SCAN": 0.03, "HSE06": 0.03, "PBEsol": 0.03}, "agreement_between_methods": "The three methods agree that it's within 0.1 eV of zero. They span 0.00 eV.", "parts_in_r²SCAN_eV": {"initial_state": 0.03, "screening": 0.0}, "alignment_and_images_included_in_r²SCAN_eV": 0.0, "reference_sites_in_r²SCAN": [{"neighbours": "4 N at 1.89 to 1.90 Å", "Bader_charge_e": 2.41}]}, {"line": "N 1s", "atom": "N8", "which": "the N whose bonds the defect changes most, or one of several such, which is on or near a site of its own, 1.9 Å from the nearest part of the defect", "neighbours_in_r²SCAN": "2 Al at 1.90 to 1.91 Å and 2 Ga at 1.96 Å", "Bader_charge_in_r²SCAN_e": -2.0, "against": "the line of N in the perfect crystal", "shift_eV": {"r²SCAN": -0.14, "HSE06": -0.14, "PBEsol": -0.17}, "agreement_between_methods": "The three methods agree on the sign. They span 0.03 eV, or 20% of their mean size.", "parts_in_r²SCAN_eV": {"initial_state": -0.38, "screening": 0.24}, "alignment_and_images_included_in_r²SCAN_eV": -0.01, "reference_sites_in_r²SCAN": [{"neighbours": "4 Ga at 1.95 Å", "Bader_charge_e": -1.61}]}], "structure_in_r²SCAN": {"shape": "One Al lies on a 4-fold site of Ga, with 4 N at 1.89 to 1.90 Å. One Al lies on a 4-fold site of Ga, with 4 N at 1.89 to 1.91 Å. Those two atoms are 3.15 Å apart.", "largest_force_eV_per_Å": 0.03, "triplet_above_the_closed_shell_at_this_structure_and_k_point_eV": 3.17, "nearest_and_most_shifted_atoms": {"columns": "atom, x, y and z (Å from the defect's middle), Bader charge (e), and initial-state shift (eV; Al 2p, Ga 2p and N 1s) from its own site in the perfect crystal, or for one of the defect's own atoms from its reference", "rows": ["Al1 0.790 -0.456 1.285 +2.41 +0.03", "Al2 -0.790 0.456 -1.285 +2.41 +0.03", "N3 0.754 -0.435 -1.915 -1.81 -0.21", "N4 2.345 0.435 0.679 -1.81 -0.20", "N5 0.797 -2.249 0.680 -1.81 -0.20", "N6 -2.340 -0.434 -1.907 -1.81 -0.18", "N7 -0.795 2.244 -1.908 -1.81 -0.18", "N8 -0.751 0.434 0.622 -2.00 -0.38", "N9 0.794 -0.458 3.189 -1.80 -0.18", "Ga10 0.792 -2.283 -1.282 +1.61 +0.03", "Ga11 2.372 0.456 -1.283 +1.61 +0.03", "Ga12 -2.367 -0.456 1.289 +1.61 +0.03", "Ga13 -0.789 2.280 1.289 +1.61 +0.03", "Ga14 0.791 -0.457 -3.874 +1.61 +0.01", "Ga15 -2.382 -0.457 -3.870 +1.61 +0.02", "Ga16 -0.797 2.290 -3.872 +1.61 +0.02"]}, "references": {"Al_Ga(0)": "One Al lies on a 4-fold site of Ga, with 4 N at 1.89 to 1.90 Å."}, "primitive_cell_Å": ["3.1839 0.0000 0.0000", "-1.5920 2.7574 0.0000", "0.0000 0.0000 5.1846"], "supercell_matrix": [[3, -1, 1], [-2, -3, 2], [1, -2, -2]], "nearest_image_Å": 12.6}, "run_times": ["r²SCAN relaxation in VASP, with core levels and a triplet's single point, 2 runs (156 atoms): 940 to 1,264 s each on 16 vCPUs (AMD EPYC).", "r²SCAN relaxation of the perfect cell in VASP, with core levels (156 atoms): 701 s on 16 vCPUs (AMD EPYC).", "r²SCAN single point in VASP, and its Bader charges in critic2, 3 runs (156 atoms): 446 to 752 s each on 16 vCPUs (AMD EPYC).", "r²SCAN single points without a core hole and with each, in VASP, from a semilocal warm-up, 3 runs (156 atoms): 733 to 1,200 s each on 16 vCPUs (AMD EPYC, Intel Xeon).", "HSE06 single point without a core hole, in VASP, from a semilocal warm-up, 3 runs (156 atoms): 2,402 to 3,015 s each on 16 vCPUs (AMD EPYC, Intel Xeon).", "HSE06 single point with a core hole, in VASP, from a semilocal warm-up, 4 runs (156 atoms): 1,786 to 2,897 s each on 16 vCPUs (AMD EPYC, Intel Xeon).", "PBEsol single points without a core hole and with each, in VASP, from a semilocal warm-up, 3 runs (156 atoms): 486 to 735 s each on 16 vCPUs (AMD EPYC).", "PBEsol single point without a core hole, in VASP, from a semilocal warm-up (156 atoms): 181 s on 16 vCPUs (Intel Xeon)."]}